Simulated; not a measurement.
{"formula": "PrOBr", "space_group": "P4/nmm", "property": "phonon spectrum", "method": {"name": "harmonic phonons by finite displacements in r²SCAN+rVV10", "program": "Our DFT code for the forces and phonopy 4.13 for the interpolation, with our own scripts for the force constants and sums", "known_error": "In our tests of r²SCAN on insulators without moments, the highest optical frequency at Γ, without any longitudinal shift, was typically 1.3% from the measured one (91 crystals) and the entropy at 298 K 1.2% (62), with nine in ten within about 6 and 4%, but one soft polar mode was 30% too low."}, "notes": ["The force constants are from frozen waves at 15 distinct wavevectors, on a superlattice that is at least 22 Å across.", "The LO–TO splitting is from Born charges and ε∞ found by perturbation theory in our DFT code with r²SCAN.", "The optical frequencies at Γ are without the shift of the longitudinal modes.", "The sums over the modes are given whether or not the crystal survives to each temperature, and leave out anharmonicity and thermal expansion.", "The sums also lack the part of the 4f electrons that are held in the core.", "An instability between the calculated wavevectors could be missed, as could a weak one to a uniform strain.", "The Debye temperature is that of a Debye spectrum with the same mean frequency, and can lie far from the usual one, which rests on the sound waves.", "The dispersion's lines are in the reciprocal axes of the conventional cell, and run from Γ up to the wave that doubles the primitive cell. A point with * is interpolated, which is least sure for the lowest branches, and can make a real mode imaginary. At ζ = 0 the longitudinal modes have their shift for that direction.", "Our tests of these vibrations against measurement had no crystal with a partly filled 4f shell in the core.", "The remaining notes are on the crystal's structure and ground state.", "Pr is calculated as trivalent, with its 4f electrons held in the core, so their moment and levels are left out. Its PAW file is pslibrary's, regenerated with an added f projector that was set by agreement with VASP.", "Pr's filled 4f level can really lie above the anions' bands, and narrow the gap greatly.", "The gap in r²SCAN+rVV10 is usually too narrow, unless a real 4f level lies inside it."], "structure": {"origin_choice": 2, "cell": {"a": 4.107, "c": 7.364}, "sites": [["Pr", "2c", 0.25, 0.25, 0.1613], ["O", "2a", 0.75, 0.25, 0], ["Br", "2c", 0.25, 0.25, 0.636]], "relaxed_in": "r²SCAN+rVV10", "starting_structure": "a measured one from the Crystallography Open Database"}, "values": {"has_imaginary_modes": false, "highest_frequency_cm-1": 549, "optical_frequencies_at_gamma_cm-1": [94, 94, 107, 113, 113, 131, 136, 136, 189, 341, 341, 361, 466, 466, 468], "highest_longitudinal_frequency_at_gamma_cm-1": 541, "frequencies_at_zone_boundary_cm-1": {"Z": [42, 42, 46, 74, 74, 108, 127, 127, 130, 130, 151, 194, 341, 341, 362, 466, 466, 540], "R": [75, 75, 95, 95, 102, 102, 109, 109, 138, 138, 198, 198, 372, 372, 410, 410, 482, 482], "X": [83, 83, 100, 100, 105, 105, 111, 111, 132, 132, 192, 192, 371, 371, 410, 410, 486, 486], "M": [84, 84, 109, 109, 120, 120, 130, 130, 135, 135, 204, 204, 320, 320, 334, 334, 549, 549], "A": [88, 88, 113, 113, 119, 119, 131, 131, 133, 133, 204, 204, 320, 320, 334, 334, 542, 542]}, "dispersion_cm-1": {"(ζ, 0, 0)": {"ζ = 0": [0, 0, 0, 94, 107, 113, 113, 115, 131, 136, 136, 189, 341, 361, 466, 466, 468, 485], "ζ = 1/8*": [25, 30, 47, 96, 100, 107, 113, 125, 133, 139, 141, 185, 347, 360, 443, 462, 485, 485], "ζ = 1/4": [52, 58, 83, 94, 98, 101, 112, 127, 131, 147, 163, 179, 358, 363, 417, 451, 484, 490], "ζ = 3/8*": [77, 82, 86, 92, 106, 108, 110, 118, 132, 140, 184, 186, 360, 385, 392, 433, 485, 488], "ζ = 1/2": [83, 83, 100, 100, 105, 105, 111, 111, 132, 132, 192, 192, 371, 371, 410, 410, 486, 486]}, "(ζ, ζ, 0)": {"ζ = 0": [0, 0, 0, 94, 107, 113, 113, 115, 131, 136, 136, 189, 341, 361, 466, 466, 468, 485], "ζ = 1/8*": [35, 38, 65, 95, 95, 106, 121, 125, 135, 144, 144, 183, 336, 359, 433, 450, 494, 495], "ζ = 1/4": [70, 70, 88, 98, 99, 109, 121, 129, 142, 147, 170, 186, 327, 352, 393, 406, 516, 519], "ζ = 3/8*": [79, 82, 104, 105, 112, 117, 126, 134, 136, 139, 194, 199, 321, 341, 349, 352, 538, 540], "ζ = 1/2": [84, 84, 109, 109, 120, 120, 130, 130, 135, 135, 204, 204, 320, 320, 334, 334, 549, 549]}, "(0, 0, ζ)": {"ζ = 0": [0, 0, 0, 94, 94, 113, 113, 131, 136, 136, 146, 189, 341, 341, 361, 466, 466, 540], "ζ = 1/8*": [14, 14, 16, 91, 91, 115, 115, 127, 135, 135, 147, 190, 341, 341, 361, 466, 466, 541], "ζ = 1/4*": [27, 27, 30, 84, 84, 119, 120, 120, 134, 134, 149, 192, 341, 341, 361, 466, 466, 541], "ζ = 3/8*": [38, 38, 42, 77, 77, 111, 124, 124, 132, 132, 150, 194, 341, 341, 362, 466, 466, 541], "ζ = 1/2": [42, 42, 46, 74, 74, 108, 127, 127, 130, 130, 151, 194, 341, 341, 362, 466, 466, 540]}}, "density_of_states": {"bin_width_cm-1": 40, "percent_of_modes": [1, 7, 29, 20, 9, 1, 0, 0, 10, 7, 4, 3, 7, 3]}, "mean_frequency_cm-1": 218, "mean_frequency_by_element_cm-1": {"Pr": 138, "O": 407, "Br": 109}, "debye_temperature_of_the_mean_frequency_K": 419, "widest_gap_cm-1": 116, "branch_groups": [{"branches": 12, "range_cm-1": [0, 204], "kinetic_energy_percent": {"Br": 50, "Pr": 49}}, {"branches": 6, "range_cm-1": [320, 549], "kinetic_energy_percent": {"O": 97}}], "zero_point_energy_meV_per_atom": 40.6, "vibrational_free_energy_meV_per_atom": {"50 K": 40, "100 K": 36, "200 K": 18, "298 K": -9, "600 K": -134, "1000 K": -359}, "vibrational_entropy_J_per_K_mol_atoms": {"50 K": 3.6, "100 K": 11.0, "200 K": 22.7, "298 K": 31.1, "600 K": 47.4, "1000 K": 59.9}, "isochoric_heat_capacity_J_per_K_mol_atoms": {"50 K": 7.3, "100 K": 13.9, "200 K": 19.7, "298 K": 22.1, "600 K": 24.1, "1000 K": 24.6}, "isochoric_specific_heat_at_298_K_J_per_g_K": 0.28, "mean_on_site_force_constant_N_per_m": {"Pr": 197, "O": 164, "Br": 61}, "rms_displacement_along_one_axis_at_298_K_Å": {"Pr": 0.078, "O": 0.085, "Br": 0.103}, "rms_displacement_along_one_axis_at_0_K_Å": {"Pr": 0.033, "O": 0.054, "Br": 0.046}, "rms_displacement_by_axis_at_298_K_Å": {"Pr": {"c": 0.092, "perpendicular to c": 0.07}, "O": {"c": 0.101, "perpendicular to c": 0.075}, "Br": {"c": 0.103, "perpendicular to c": 0.104}}}, "ground_state": {"method": "r²SCAN+rVV10", "program": "our DFT code", "energy_above_hull_meV_per_atom": 0, "magnetic_order_without_4f_moments": "none"}, "notes_on_the_results": {"notes": ["The zone's boundary is listed only where a wave doubles the cell. The softest mode there has 83% of its kinetic energy on Pr, and moves the atoms mostly perpendicular to c."]}, "run_times": {"this_property": ["Our DFT code, r²SCAN+rVV10 single point, 20 runs: from 10 s (6 atoms, 64 k-points) to 20 s (12 atoms, 32 k-points) on 4 vCPUs (AMD EPYC), summing to 5.2 min.", "Our DFT code, r²SCAN+rVV10 single point, 39 runs: from 8 s (24 atoms, 16 k-points) to 35 s (48 atoms, 8 k-points) on 16 vCPUs (AMD EPYC), summing to 12 min.", "Our DFT code, r²SCAN DFPT permittivity and Born charges with their ground state (6 atoms, 64 k-points, 64-point k-mesh for the field's response in a reduced basis, 288-point k-mesh for the sum of the electric susceptibility): 59 s on 4 vCPUs (AMD EPYC).", "phonopy, phonon spectrum and thermal properties from given force constants (6 atoms): 2 s on 4 vCPUs (Intel Xeon).", "phonopy, phonon density of states from given force constants (6 atoms): 2 s on 4 vCPUs (Intel Xeon).", "phonopy, phonon dispersion from given force constants (6 atoms): 1 s on 4 vCPUs (Intel Xeon).", "Together these used 3.7 vCPU-hours."]}}